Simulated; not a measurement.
{"formula": "AgAl3As2Te2", "space_group": "P-4m2", "property": "band gap under pressure", "method": {"name": "r²SCAN+rVV10, from cells of slightly less and more volume with the shape and atoms relaxed, at 0 K", "program": "dft", "known_error": "In our tests of r²SCAN on nine mostly stiff crystals without moments, the gap's dE/d ln V was on average 1.0 eV from the measured one and its dE/dP 7 meV per GPa, though a soft crystal's error per GPa can be many times that."}, "notes": ["The slopes leave out spin–orbit coupling, which can change them.", "The remaining notes are on the crystal's structure and ground state.", "r²SCAN+rVV10 puts Cu's and Ag's filled d levels too high, so such a compound's gap is typically 0.6 to 1.1 eV too narrow, and can close."], "structure": {"cell": {"a": 4.123, "c": 12.369}, "sites": [["Ag", "1a", 0, 0, 0], ["Al", "1d", 0, 0, 0.5], ["Al", "2f", 0.5, 0.5, 0.2775], ["As", "2g", 0, 0.5, 0.3886], ["Te", "2g", 0, 0.5, 0.8522]], "relaxed_in": "r²SCAN+rVV10", "starting_structure": "a calculated one, made by putting other elements into a structure from the Materials Project or the Crystallography Open Database and relaxing it with the learned potential PET-OMat"}, "values": {"gap_slope_with_pressure_meV_per_GPa": -35.7, "gap_slope_with_log_volume_eV": 2.22, "least_direct_gap_slope_with_log_volume_eV": 1.9, "hydrostatic_bulk_modulus_GPa": 62.2}, "ground_state": {"method": "r²SCAN+rVV10", "program": "dft", "energy_above_hull_meV_per_atom": 32, "band_gap_eV": 1.12, "band_gap_with_spin_orbit_eV": 1.09, "magnetic_order": "none"}, "notes_on_the_results": {"notes": ["With 2% less and more volume (steps of 0.02 in ln V), and the shape and atoms relaxed, the pressure changes by +1.30 and −1.19 GPa, which is a bulk modulus of 62.2 GPa. Each 1% of volume changes a by 0.34% and c by 0.31%.", "The r²SCAN+rVV10 gap changes by −46 meV when squeezed and by +43 meV when stretched, so dE/d ln V is 2.22 eV and dE/dP is −35.7 meV per GPa.", "The least direct gap changes by −39 meV when squeezed and by +37 meV when stretched, so its dE/d ln V is 1.90 eV and its dE/dP is −30.5 meV per GPa."]}, "run_times": {"this_property": ["r²SCAN+rVV10 relaxation in a fixed cell, 5 runs (8 atoms, 243 k-points): from 7 s (1 step) to 15 s (4 steps) on 16 vCPUs (AMD EPYC), summing to 55 s.", "r²SCAN+rVV10 single point with band energies, 3 runs (8 atoms, 50 k-points, bands at 32 k-points): 11 to 12 s each on 4 vCPUs (AMD EPYC), summing to 35 s.", "Together these used 17 vCPU-minutes."]}}